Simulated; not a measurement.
{"formula": "CeAg2CuCl8", "space_group": "P-1", "property": "electric field gradients and quadrupole couplings", "method": {"name": "r²SCAN+U+rVV10 (U = 3 eV on Cu)", "program": "dft", "known_error": "In our tests on 74 crystals, none a known magnet or with a U, 83 quadrupole couplings lay typically 10% from the measured ones, but small ones can be far off, and in four salts with nearly degenerate d orbitals Fe's Mössbauer splittings were mostly 1.6 to 3 times too large."}, "notes": ["The gradients are for atoms at rest. Vzz is the tensor's principal value of largest size. A coupling is the size of eQVzz/h, for the isotope's tabulated quadrupole moment Q (Stone, IAEA, INDC(NDS)-0833, 2021). A site's number counts its element's sites in the structure's order.", "Spin–orbit coupling is left out, which can move the gradients at and beside Ce. In our tests it moved some heavy elements' by next to nothing, and Bi's in Bi₂Se₃ by over half.", "The gradients are those of the magnetic state, whose order, uneven filling of the orbitals or slight distortion can give a site a gradient or an asymmetry that the structure's symmetry forbids. Where it makes a site's atoms differ, the largest is given. An NQR line leaves out the hyperfine field of that order, which would split it.", "The remaining notes are on the crystal's structure and ground state.", "In our tests on five chlorides and bromides, the gap in r²SCAN with a U was up to 1.5 eV too narrow.", "r²SCAN+U+rVV10 can choose the wrong magnetic order, or give one to a crystal that really has none.", "Where Cu is beyond divalent, the gap and the moments can be false: r²SCAN with a U gave both to LaCuO₃, whose films are paramagnetic metals (Wang et al., arXiv:2504.07369, 2025)."], "caution": "Some of these results are doubtful; see the notes after them.", "structure": {"cell": {"a": 6.034, "b": 6.284, "c": 7.644, "alpha": 87.68, "beta": 87.86, "gamma": 86.24}, "sites": [["Ag", "2i", 0.508, 0.5122, 0.7239], ["Ce", "1a", 0, 0, 0], ["Cu", "1b", 0, 0, 0.5], ["Cl", "2i", 0.2215, 0.146, 0.2684], ["Cl", "2i", 0.2567, 0.1614, 0.7545], ["Cl", "2i", 0.2571, 0.6485, 0.0038], ["Cl", "2i", 0.2275, 0.6908, 0.5032]], "relaxed_in": "r²SCAN+U+rVV10 (U = 3 eV on Cu)", "starting_structure": "a calculated one from the Alexandria database"}, "values": {"sites": {"Ag": {"Vzz_1e21_V_per_m2": -3.07, "asymmetry": 0.66}, "Ce": {"Vzz_1e21_V_per_m2": null}, "Cu": {"Vzz_1e21_V_per_m2": -12.2, "asymmetry": 0.26, "Vzz_axis": "at 89° to its shortest bond (to Cl)", "isotope": "63Cu", "quadrupole_coupling_size_MHz": 64.7, "highest_NQR_line_MHz": 32.7}, "Cl1": {"Vzz_1e21_V_per_m2": -10.2, "asymmetry": 0.77, "isotope": "35Cl", "quadrupole_coupling_size_MHz": 20.2, "highest_NQR_line_MHz": 11.1}, "Cl2": {"Vzz_1e21_V_per_m2": -5.61, "asymmetry": 0.96, "isotope": "35Cl", "quadrupole_coupling_size_MHz": 11.1, "highest_NQR_line_MHz": 6.34}, "Cl3": {"Vzz_1e21_V_per_m2": -5.69, "asymmetry": 0.33, "isotope": "35Cl", "quadrupole_coupling_size_MHz": 11.2, "highest_NQR_line_MHz": 5.72}, "Cl4": {"Vzz_1e21_V_per_m2": 17.5, "asymmetry": 0.5, "isotope": "35Cl", "quadrupole_coupling_size_MHz": 34.7, "highest_NQR_line_MHz": 18.0}}}, "ground_state": {"method": "r²SCAN+U+rVV10", "program": "dft", "energy_above_hull_meV_per_atom": 44, "magnetic_order": "antiferromagnetic"}, "notes_on_the_results": {"notes": ["In 10²¹ V/m², Vzz comes out as +9.07 (asymmetry 0.16) at Ce. That isn't given as a value, since the f shell may be partly filled, and this calculation can't be relied on for which of its orbitals are filled.", "By Löwdin's projections, Cu's d orbitals hold 9.49 electrons, and dxy + dx²−y² − (dxz + dyz)/2 − dz² is −0.45, with z along the axis of Vzz. These counts move charge from anions to cations, so they compare only between sites with like neighbours, and to about 0.03 electron. A positive imbalance makes Vzz more positive, but uneven p orbitals, which aren't counted, often outweigh it.", "Where the asymmetry is near 1, Vzz's sign and axis say little.", "The remaining notes are on the crystal's structure and ground state.", "The crystal's relaxation moved far from the starting structure.", "The electrons with a U may settle in several states, and this is the lowest that a search found in this cell."]}, "run_times": {"this_property": ["r²SCAN+U+rVV10 single point with electric field gradients (24 atoms, 72 k-points, spin-polarised): 80 s on 16 vCPUs (Intel Xeon).", "r²SCAN+U+rVV10 single point (24 atoms, 72 k-points, spin-polarised): 1.8 min on 16 vCPUs (Intel Xeon).", "Together these used 50 vCPU-minutes."]}}